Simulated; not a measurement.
{"formula": "LaZrSbO6", "space_group": "P-31c", "property": "band gap", "method": {"name": "HSE06, without phonons or spin–orbit coupling, but for the values that name the coupling", "program": "dft"}, "notes": ["The change that spin–orbit coupling makes to the gap is from HSE06 made self-consistent with it."], "structure": {"cell": {"a": 5.422, "c": 10.268}, "sites": [["La", "2b", 0, 0, 0], ["Zr", "2c", "1/3", "2/3", 0.25], ["Sb", "2d", "2/3", "1/3", 0.25], ["O", "12i", 0.0158, 0.3753, 0.6422]], "relaxed_in": "r²SCAN", "starting_structure": "a calculated one from the Alexandria database"}, "values": {"band_gap_eV": 5.39, "gap_type": "indirect", "valence_top_at": "M", "conduction_bottom_at": "Γ", "least_direct_gap_eV": 5.48, "least_direct_gap_at": "Γ", "band_gap_with_spin_orbit_eV": 5.39, "least_direct_gap_with_spin_orbit_eV": 5.47}, "ground_state": {"method": "r²SCAN", "program": "dft", "energy_above_hull_meV_per_atom": 48, "band_gap_eV": 4.3, "band_gap_with_spin_orbit_eV": 4.3, "magnetic_order": "none"}, "notes_on_the_results": {"on_the_method": {"known_error": "In our tests on crystals other than halides to which it gave 4 to 6 eV, HSE06 missed 14 measured band gaps by 0.4 eV on average, nearly always too narrow, and 28 edges of absorption by as much, either way."}}, "run_times": {"this_property": ["HSE06 single point with band energies, 2 runs (18 atoms): 18 s (18 k-points, bands at 1 k-point) and 26 s (32 k-points, bands at 2 k-points) on 16 vCPUs (AMD EPYC).", "HSE06+SOC single point with band energies (18 atoms, 18 k-points, bands at 1 k-point): 2.8 min on 16 vCPUs (AMD EPYC).", "Together these used 57 vCPU-minutes."]}}